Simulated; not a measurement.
{"formula": "BaWO4", "space_group": "I4_1/a", "property": "how the gap and the moments change with volume and pressure", "method": {"name": "a calculation under pressure, starting from the crystal as relaxed in RPBE", "program": "our DFT code", "run_in": "RPBE", "as_run": ["Our DFT code calculated the response to pressure, in RPBE."], "in_general": "The crystal is held at 2% less and more volume, or 1% if its gap is narrow, with its shape and atoms relaxed, in the ground state's own method and magnetic order. The gap is that method's own, and not a hybrid's. No slope counts where the two sides differ widely, as when another band edge or spin state takes over. Our DFT code or VASP gives each cell's forces, stress, moments and levels. Our DFT code relaxes the atoms, and our own scripts do so for VASP, whose stress they correct for its cutoff. They also choose the cells and take differences."}, "notes": ["Our DFT code calculated the response to pressure, in RPBE."], "structure": {"origin_choice": 2, "cell": {"a": 5.773, "c": 13.174}, "sites": [["Ba", "4a", 0, 0.25, 0.125], ["W", "4b", 0, 0.25, 0.625], ["O", "16f", 0.1152, 0.0175, 0.7011]], "relaxed_in": "RPBE", "starting_structure": "a calculated one from the Materials Project"}, "values": {"gap's_slope_with_the_logarithm_of_the_volume_in_eV": -0.25, "gap's_slope_with_pressure_in_meV_per_GPa": 5.4, "least_direct_gap's_slope_with_the_logarithm_of_the_volume_in_eV": -0.25, "growth_of_the_moments_for_1%_more_volume_in_%": null, "bulk_modulus_under_hydrostatic_pressure_in_GPa": 46}, "notes_on_the_results": {"notes": ["Under pressure: with 2% less and more volume (steps of 0.02 in ln V), and the shape and atoms relaxed, the pressure changes by +0.96 and −0.87 GPa, which is a bulk modulus of 45.8 GPa. Each 1% of volume changes a by 0.29% and c by 0.42%.", "The RPBE gap changes by +3 meV when squeezed and by −7 meV when stretched, so dE/d ln V is −0.25 eV and dE/dP is 5.4 meV per GPa.", "The gap stays direct, so the least direct gap has the same slope."]}, "run_times": {"this_calculation": ["Our DFT code, RPBE relaxation in a fixed cell, 7 runs (12 atoms, 200 k-points): from 2 s (1 step) to 15 s (6 steps) on 16 vCPUs, summing to 51 s.", "Our DFT code, RPBE single point with band energies, 3 runs (12 atoms, 4×4×4 k-mesh, bands at 37 k-points): 5 to 14 s each on 4 vCPUs, summing to 24 s.", "Together these used 15 vCPU-minutes."]}}